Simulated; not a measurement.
{"material": "amorphous B₄₀N₂₉C₂₆H₅ at 2.965 g/cm³", "nominal_atomic_percent": {"B": 40.0, "C": 26.0, "H": 5.0, "N": 29.0}, "how_its_cells_were_made": "Learned potentials (NEPs) cooled 6 melts of about 104 atoms (starting temperature 4000 K) at 8.8 to 140 K/ps, at the stated density. Of several coolings of each, the amorphous one of lowest energy was annealed by the learned potential PET-MAD. The amorphous ones were 6 from NEP89. VASP, in r²SCAN+rVV10 without spin, then relaxed each glass's atoms at 0 K. Springs hindered gas molecules from forming while it was hot. The density is an input. So fast a quench leaves far more dangling bonds than a real film has, and the composition may really crystallise or unmix.", "cell": "Number 6 of 6. One cell's values scatter about the glass's.", "atoms_in_the_cell": {"B": 43, "C": 27, "H": 5, "N": 30}, "structure": {"method": "A learned potential's quench, last relaxed in r²SCAN+rVV10 by our DFT code.", "cubic_cell_side_angstrom": 8.794, "positions_angstrom": {"B": [[0.44, 3.62, 5.55], [8.03, 6.06, 2.6], [8.72, 2.12, 3.5], [5.03, 0.84, 0.29], [6.65, 6.42, 4.01], [3.64, 8.64, 4.78], [7.28, 4.39, 0.85], [4.13, 3.75, 7.91], [3.14, 7.18, 2.36], [6.34, 3.44, 7.14], [2.31, 3.76, 3.56], [5.35, 1.18, 6.64], [2.94, 2.84, 5.55], [7.68, 2.45, 0.09], [5.03, 4.36, 5.35], [1.49, 4.89, 1.81], [1.1, 5.87, 4.28], [7.08, 3.69, 3.84], [6.06, 7.68, 2.05], [1.35, 1.07, 5.61], [0.49, 6.13, 0.77], [8.72, 0.33, 7.35], [7.36, 1.68, 5.45], [5.65, 3.2, 0.22], [4.23, 6.32, 3.63], [3.6, 8.46, 7.29], [1.03, 4.99, 7.44], [1.78, 7.1, 6.34], [7.81, 0.2, 2.25], [1.22, 2.62, 7.61], [4.03, 7.63, 0.84], [0.5, 1.05, 0.53], [1.57, 3.77, 0.07], [4.77, 2.54, 3.77], [4.84, 5.52, 1.03], [1.19, 8.62, 3.43], [2.87, 5.0, 5.69], [2.89, 5.96, 8.21], [8.52, 7.81, 5.59], [5.16, 5.86, 7.3], [2.86, 2.8, 8.46], [2.45, 1.66, 3.19], [7.5, 5.35, 6.32]], "C": [[4.1, 0.32, 1.52], [1.85, 8.14, 0.04], [4.67, 6.65, 5.95], [2.94, 1.08, 1.75], [0.88, 7.59, 1.01], [3.86, 5.67, 2.3], [1.33, 8.31, 7.45], [8.18, 3.19, 1.44], [1.61, 5.32, 0.14], [5.99, 1.18, 4.53], [6.67, 1.48, 2.19], [6.06, 7.06, 5.34], [7.71, 8.42, 8.33], [5.47, 6.99, 0.73], [1.55, 7.44, 2.42], [7.03, 7.34, 7.65], [7.33, 6.93, 6.26], [5.58, 1.2, 3.16], [2.94, 4.51, 2.34], [0.83, 6.08, 2.8], [2.4, 1.48, 8.07], [0.81, 3.44, 1.66], [8.47, 8.56, 0.9], [4.96, 8.71, 2.66], [7.52, 2.64, 2.63], [8.59, 0.55, 5.8], [2.03, 0.83, 0.56]], "H": [[6.87, 0.3, 8.43], [5.65, 4.02, 2.25], [7.27, 6.45, 0.72], [3.33, 3.7, 1.7], [6.04, 8.09, 5.09]], "N": [[0.03, 0.62, 3.23], [6.43, 2.1, 6.63], [3.32, 2.61, 4.12], [2.24, 5.73, 6.82], [1.75, 4.61, 4.71], [1.53, 2.57, 6.04], [3.13, 7.49, 8.51], [6.15, 1.75, 0.74], [4.74, 0.54, 7.73], [5.6, 3.56, 4.25], [2.33, 0.55, 7.01], [0.05, 1.77, 8.13], [7.04, 3.65, 8.33], [8.71, 4.63, 6.55], [0.91, 7.0, 5.16], [7.15, 7.31, 2.89], [6.08, 4.74, 6.43], [1.28, 2.74, 2.94], [7.89, 5.73, 1.04], [7.3, 5.2, 3.66], [3.6, 7.7, 6.0], [4.12, 5.66, 4.99], [5.77, 4.31, 1.28], [5.97, 6.8, 8.17], [4.2, 5.22, 8.33], [2.18, 0.53, 4.35], [4.1, 7.85, 3.55], [8.16, 2.89, 4.79], [3.84, 3.72, 6.26], [4.92, 0.81, 5.29]]}}, "density": {"method": "It's an input.", "g_per_cm3": 2.97}, "pressure": {"method": "The static pressure at that density, in r²SCAN+rVV10 by our DFT code.", "known_error": "It was within 1.5 GPa of VASP's in 19 films. It depends on the quench, and isn't a prediction of a deposited film's stress.", "gpa": 9.9}, "thermal_conductivity": {"method": "Calculated by the harmonic theory of Allen and Feldman, in r²SCAN+rVV10 without spin, by our plane-wave PAW DFT code. That relaxed the cell's atoms again at its volume, to 0.003 eV/Å, and found its force constants by perturbation theory, at 500 eV and the k-point (¼, ¼, ¼). They were interpolated to 4×4×4 wavevectors, with the long-ranged forces of the Born charges. A mode's diffusivity sums its couplings to the others by the heat flux, and we gave that sum's delta function a Gaussian's standard deviation of 2.5 meV, which is four spacings of the lower half of the modes. The modes have Bose–Einstein statistics, and the structure is frozen at every temperature. Anharmonicity, the long free paths of sound waves, any electrons' heat and a film's interfaces are left out.", "known_error": "It failed its check, and can read far too low. For 17 films of silicon nitride, silicon and carbon at room temperature, it gave a median 0.7 of the measured value, and 0.4 to 1.0 for eight in ten. It told them apart no better than one constant does. Hydrogenated silicon came out at a third of the measured value, and a bulk diamond-like carbon at under a tenth. Three carbon films read 0.8 to 1.5 at room temperature, and 0.4 to 0.9 at 100 K.", "cautions": ["Some of these results are doubtful; see the notes after them."], "at_300_k_w_per_m_k": 1.99, "along_x_y_and_z_at_300_k_w_per_m_k": [2.06, 1.97, 1.94], "by_temperature_w_per_m_k": {"100 K": 0.456, "150 K": 0.874, "200 K": 1.3, "250 K": 1.67, "300 K": 1.99, "400 K": 2.46, "500 K": 2.76, "600 K": 2.97}, "notes_on_the_results": {"cautions": ["In this cell, halving or doubling the Gaussian changes the value at 300 K by 10%.", "In this cell, halving or doubling the Gaussian changes the value at 100 K by 33%."]}}, "dielectric_response": {"method": "Perturbation theory in r²SCAN+rVV10 by our DFT code, on a shifted 2×2×2 mesh, with the ions' part from the harmonic modes at Γ. One soft mode can dominate that part in a cell.", "known_error": "These weren't checked against measurements, and defect levels in a quenched cell's gap can inflate them. In 16 cells the electronic constant was a median 7% above that of a method in VASP, and the static one 11%.", "electronic_dielectric_constant": 7.72, "static_dielectric_constant": 13.3, "mean_born_charges_e": {"B": 1.76, "C": -0.45, "H": 0.24, "N": -2.16}}, "run_times": ["r²SCAN+rVV10 relaxation, perturbation theory with a field and Allen–Feldman sums in our DFT code (105 atoms): 403 s on 16 vCPUs (AMD EPYC)."]}